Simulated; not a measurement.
{"formula": "CaPd6Sb4", "space_group": "P-6m2", "property": "electric field gradients and quadrupole couplings", "method": {"name": "r²SCAN", "program": "our DFT code", "known_error": "In our tests on 74 crystals, 83 quadrupole couplings of various elements lay typically 10% from the measured ones, and within 25% four times in five, though small ones can be far off."}, "notes": ["The gradients are for atoms at rest. Vzz is the tensor's principal value of largest size. A coupling is the size of eQVzz/h, for the isotope's tabulated quadrupole moment Q (Stone, IAEA, INDC(NDS)-0833, 2021). A site's number counts its element's sites in the structure's order.", "Spin–orbit coupling is left out, which can move the gradients at and beside Sb. In our tests it moved some heavy elements' by next to nothing, and Bi's in Bi₂Se₃ by over half."], "caution": "Some of these results are doubtful; see the notes after them.", "structure": {"cell": {"a": 7.715, "c": 4.175}, "sites": [["Ca", "1a", 0, 0, 0], ["Pd", "3j", 0.5396, 0.4604, 0], ["Pd", "3k", 0.2032, 0.7968, 0.5], ["Sb", "1c", "1/3", "2/3", 0], ["Sb", "3k", 0.8131, 0.1869, 0.5]], "relaxed_in": "r²SCAN", "starting_structure": "a calculated one from the Alexandria database"}, "values": {"sites": {"Ca": {"Vzz_1e21_V_per_m2": -1.15, "asymmetry": 0.0, "isotope": "43Ca", "quadrupole_coupling_size_MHz": 1.14, "highest_NQR_line_MHz": 0.244}, "Pd1": {"Vzz_1e21_V_per_m2": 4.44, "asymmetry": 0.48, "isotope": "105Pd", "quadrupole_coupling_size_MHz": 70.9, "highest_NQR_line_MHz": 20.4}, "Pd2": {"Vzz_1e21_V_per_m2": 1.41, "asymmetry": 0.98, "isotope": "105Pd", "quadrupole_coupling_size_MHz": 22.5, "highest_NQR_line_MHz": 5.96}, "Sb1": {"Vzz_1e21_V_per_m2": -4.48, "asymmetry": 0.0, "Vzz_axis": "along c", "isotope": "121Sb", "quadrupole_coupling_size_MHz": 58.9, "highest_NQR_line_MHz": 17.7}, "Sb2": {"Vzz_1e21_V_per_m2": 5.79, "asymmetry": 0.24, "Vzz_axis": "at right angles to c", "isotope": "121Sb", "quadrupole_coupling_size_MHz": 76.0, "highest_NQR_line_MHz": 22.5}}}, "ground_state": {"method": "r²SCAN", "program": "our DFT code", "energy_above_hull_meV_per_atom": 36, "magnetic_order": "none"}, "notes_on_the_results": {"notes": ["At Sb1, a coarser mesh of k-points changes the gradient by 7%.", "At Sb2, a coarser mesh of k-points changes the gradient by 6%.", "By Löwdin's projections, Sb1's p orbital along the axis of Vzz holds 1.20 electrons, and the two across it 1.16 each on average; Sb2's p orbital along the axis of Vzz holds 1.12 electrons, and the two across it 1.18 each on average. These counts move charge from anions to cations, so they compare only between sites with like neighbours, and to about 0.03 electron. In our tests an imbalance of under 0.2 electron followed the gradient poorly.", "The gradient at Pd1 and Pd2 is what is left of large parts that cancel. In our repeats of gradients over 0.3 × 10²¹ V/m² that passed our other checks, our DFT code's and VASP's sizes differed by over a quarter at 3 of 36 sites of Pd and 12 of 55 of Pt.", "At Ca, Pd1 and Pd2, a coarser mesh of k-points may change the gradient by up to a quarter, or by 0.04 × 10²¹ V/m² where it is small.", "Where the asymmetry is near 1, Vzz's sign and axis say little."]}, "run_times": {"this_property": ["Our DFT code, r²SCAN single point with electric field gradients (11 atoms, 1,215 k-points): 21 s on 16 vCPUs (AMD EPYC).", "Our DFT code, r²SCAN single point with electric field gradients (11 atoms, 588 k-points): 36 s on 4 vCPUs (AMD EPYC).", "Our DFT code, r²SCAN single point (11 atoms, 588 k-points): 57 s on 4 vCPUs (AMD EPYC).", "Together these used 12 vCPU-minutes."]}}